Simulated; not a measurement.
{"formula": "Na3AsS3", "space_group": "P2_13", "property": "point defect", "of": {"defect": "S vacancy"}, "method": {"name": "DD-RSH-CAM supercell at one k-point, with the atoms held where r²SCAN left them after a search in PBEsol, and corrected for its size", "program": "VASP 6.6.1, with our DFT code for the band gap and the permittivities, and pydefect 0.10.1 for the correction", "known_error": "Seven anion vacancies' levels were 0.2 eV from measured ones on average."}, "notes": ["Charges from +2 to 0 were calculated, in a supercell of 56 atoms whose images lie 12.1 Å apart. There, at one mean-value k-point, away from Γ, VASP relaxed five defect structures with PBEsol, and then, with r²SCAN, the best at each charge that the defect held. A relaxation stops, often at its first step in the second functional, once it is predicted to gain under 4 meV more in the first or 8 meV in the second, and that gain is counted. One that runs out of steps may have up to 50 meV left. The size correction (after Kumagai and Oba) uses a static permittivity of 9.9.", "The remaining notes are on the crystal's structure and ground state.", "The gap in r²SCAN is typically 20 to 30% too narrow, by our tests."], "caution": "Some of these results are doubtful; see the notes after them.", "structure": {"cell": {"a": 8.533}, "sites": [["Na", "4a", 0.0814, 0.0814, 0.0814], ["Na", "4a", 0.3115, 0.3115, 0.3115], ["Na", "4a", 0.8183, 0.8183, 0.8183], ["As", "4a", 0.5278, 0.5278, 0.5278], ["S", "12b", 0.0016, 0.2245, 0.3948]], "relaxed_in": "r²SCAN", "starting_structure": "a measured one from the Crystallography Open Database"}, "values": {"host_band_gap_eV": 4.34, "stable_charges": null, "transition_levels": [{"charges": "+2/+1", "above_valence_band_eV": 0.84, "below_conduction_band_eV": 3.5}, {"charges": "+1/0", "above_valence_band_eV": 2.37, "below_conduction_band_eV": 1.98}]}, "ground_state": {"method": "r²SCAN", "program": "our DFT code", "energy_above_hull_meV_per_atom": 0, "magnetic_order": "none"}, "notes_on_the_results": {"notes": ["VASP then ran DD-RSH-CAM on three of the defect's structures and on the perfect cell, with the atoms held. Those are the states that were stable in r²SCAN or might become so, and the hybrid hasn't tested any other charge. The valence-band top is the perfect cell's highest level, moved by r²SCAN's step from its k-point to the true top, and the gap of 4.3 eV is DD-RSH-CAM's by our DFT code. DD-RSH-CAM's share of exact exchange falls from 100% at short range to 24% at long range, which is the inverse of the crystal's electronic permittivity, and is half way between at 0.4 Å.", "The study in r²SCAN has these doubts. A separate search, for the crystal's doping limits, found this defect lower, with a formation energy at the valence-band top of 6.94 eV at a charge of −2. So which charges are stable isn't settled, nor is any level or energy that this undercuts. With the Fermi level at the conduction-band bottom, As on S's site and a distant vacancy of As together cost 3.8 eV less, so there this vacancy may turn into such a pair. The hybrid ran only on its structures, so a level beside a charge of −2 isn't settled here either.", "As the Fermi level rises through the gap, the defect's charge seems to go from +2 to +1, then 0. (+2/+1) lies 0.84 eV above the valence-band top and 3.50 eV below the conduction-band bottom. (+1/0) lies 2.37 eV above the valence-band top and 1.98 eV below the conduction-band bottom. No negative state was found to be stable in the gap.", "Counting from the valence-band top, the study from r²SCAN's energies, in HSE06's gap of 3.4 eV, has (+2/+1) at 0.45 eV; (+1/0) at 1.76 eV. That puts (+2/+1) 2.98 eV and (+1/0) 1.67 eV below HSE06's conduction-band bottom.", "At a charge of +2, its nearest As (at first 2.26 Å away) moves about 0.55 Å outwards. At a charge of +1, with one unpaired electron and 68% of the atoms' spin on one As, its nearest As (at first 2.26 Å away) moves about 0.15 Å inwards. At a charge of 0, its nearest As (at first 2.26 Å away) moves about 0.35 Å inwards.", "No run was made at a negative charge, since the search stops where PBEsol shows no level of the defect's own for more electrons, so such a state isn't ruled out.", "In the study in r²SCAN, the last hole at a charge of +2 is bound hardly more deeply, if at all, than one that traps itself in the perfect crystal, which gains 0.67 eV with its self-interaction avoided. So it may belong or pass to the host, and that charge may not be stable.", "The remaining notes are on the crystal's structure and ground state.", "Learned potentials relaxed some other structures of this formula and put them higher, and DFT didn't calculate them, so one may still be lower."]}, "run_times": {"this_property": ["Our DFT code, r²SCAN DFPT permittivity and Born charges with their ground state (28 atoms, 32 k-points, further k-points of its own for the field's response): 18 s on 16 vCPUs (AMD EPYC).", "Our DFT code, RPA@r²SCAN dielectric matrix at one q-point with its ground state (28 atoms, 1 k-point, 2,592 empty bands, 100 eV screening cutoff): 1.8 min on 16 vCPUs (Intel Xeon).", "Our DFT code, DD-RSH-CAM single point (28 atoms, 3×3×3 k-mesh): 2.2 min on 16 vCPUs (Intel Xeon).", "Our DFT code, DD-RSH-CAM's screened stand-in single point with band energies (28 atoms, 3×3×3 k-mesh, bands at 2 k-points): 5.5 min on 16 vCPUs (Intel Xeon).", "Our DFT code, r²SCAN single point (28 atoms, 3×3×3 k-mesh): 9 s on 4 vCPUs (Intel Xeon 6975P-C).", "Our DFT code, HSE06 single point with band energies (28 atoms, 3×3×3 k-mesh, bands at 2 k-points): 3.1 min on 16 vCPUs (Intel Xeon).", "Our DFT code, r²SCAN single point with band energies (28 atoms, 32 k-points, bands at 4 k-points): 14 s on 4 vCPUs (AMD EPYC).", "Our DFT code, r²SCAN DFPT Γ-point phonons, permittivity and Born charges with their ground state (28 atoms, 32 k-points, further k-points of its own for the field's response): 88 s on 16 vCPUs (AMD EPYC).", "pydefect, finite-size charge corrections, 8 runs: 2 to 4 s each on 4 vCPUs (AMD EPYC), summing to 20 s.", "Its runs, timed or not, include those on the perfect crystal, and the semilocal search for the defect's structures."]}}